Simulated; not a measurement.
{"material": "amorphous BeTiO₃ on GaN", "family": "amorphous insulators on GaN and silicon carbide", "design": {"channel": "GaN", "host": "Ti", "guest": "Be", "share": 0.5, "nitrogen": 0}, "what": "one periodic stack of amorphous BeTiO₃ and GaN(0001), with two interfaces", "formula": "Be25Ga120Ti25H18N120O84", "method": "Quenched from the melt with the learned potential PET-MAD, and partly relaxed in r²SCAN with the channel's inner planes held. The barriers use this stack's line-up, HSE06 edges for the channel, and dielectric-dependent PBE0 edges for the vibrating glass. The channel is two mirrored halves, whose backs are capped with hydrogen and face each other across a gap.", "check_against_measurements": {"summary": "Barriers for holes were compared with 18 photoemission values from three groups, mostly of simple oxides on GaN. A change of insulator within one group's values was 0.63 eV off, against 1.03 eV for predicting no change, but among the metal oxides alone it was hardly better than predicting no change. Barriers for electrons failed the same check (1.6 eV off, no better than no change), and oxynitrides, the interface's own dipole and the other properties are unchecked.", "properties": {"barrier for holes": {"bar": "missed, with an error in a change of 0.63 eV, where 0.5 was allowed and predicting no change gives 1.03", "least_change_taken_as_resolved": "0.65 eV"}}, "failed": {"barrier for electrons": "an error in a change of 1.63 eV, against a bar of 0.50 and 1.60 for predicting no change"}}, "known_limit": "Against 12 measured cases on GaN and SiC, ten of this method's conduction edges were within about 0.8 eV, as often high as low. MgO's was about 3 eV too low, and that of an oxide of Al and Ti 1.5 eV too high. So a change in the barrier for electrons between insulators was no better than predicting none.", "caveats": ["By our own rule, a cell is partly crystallised if its cations' strongest Bragg peak is over half a perfect crystal's. Glassy ones have 0.15 to 0.4 of it, and some lie between.", "The hybrid's gaps of these glasses can miss those of real films by about 2 eV either way. Silica's is 9.9 eV against a measured 8.9 (Afanas'ev and Stesmans, 2000), and MgO's barriers on GaN are 2.3 eV for holes and 0.1 for electrons, against a measured 1.2 and 2.8 (Supardan and colleagues, 2019)."], "against_photoemission": "This very pair wasn't compared. In the check's TiO₂ on GaN, the insulator's conduction edge over the channel's valence edge is 0.53 eV above one group's measured value, and the barrier for holes is 0.34 eV above one group's measured value. This design may miss by another amount.", "quench_ps": 13.8, "partly_crystallised": false, "strongest_bragg_peak_of_the_cations": 0.2, "barriers_ev": {"electrons": 1.014, "holes": 1.03}, "r2scan_gap_at_one_k_point_ev": 2.393, "largest_force_left_ev_angstrom": 0.155, "structure_from_learned_potential": {"lattice_angstrom": [[9.567, 5.524, 0.0], [-9.567, 5.524, 0.0], [0.0, 0.0, 45.665]], "sites_fractional": [["Ga", 0.9995, 0.4982, 0.6141], ["Ga", 0.165, 0.8305, 0.6133], ["Ga", 0.9975, 0.9919, 0.6143], ["Ga", 0.1602, 0.3271, 0.6155], ["Ga", 0.3313, 0.666, 0.6156], ["Ga", 0.3436, 0.1681, 0.6143], ["Ga", 0.4916, 0.4987, 0.6156], ["Ga", 0.6622, 0.828, 0.6143], ["Ga", 0.497, 0.9946, 0.6157], ["Ga", 0.6692, 0.3332, 0.6133], ["Ga", 0.8313, 0.6634, 0.6107], ["Ga", 0.8249, 0.1586, 0.6141], ["N", 0.1649, 0.6635, 0.6003], ["N", 0.333, 0.9972, 0.6003], ["N", 0.1693, 0.1627, 0.6023], ["N", 0.3245, 0.4957, 0.6009], ["N", 0.4964, 0.8295, 0.5999], ["N", 0.5044, 0.3399, 0.6004], ["N", 0.6612, 0.6618, 0.6005], ["N", 0.8329, 0.9961, 0.6006], ["N", 0.6595, 0.1627, 0.6001], ["N", 0.8334, 0.4965, 0.599], ["N", 1.0, 0.831, 0.5992], ["N", 0.9938, 0.3271, 0.601], ["Ga", 0.1668, 0.6661, 0.5576], ["Ga", 0.334, 0.9998, 0.5577], ["Ga", 0.1673, 0.1664, 0.5584], ["Ga", 0.3321, 0.4998, 0.558], ["Ga", 0.4991, 0.8329, 0.5577], ["Ga", 0.5009, 0.335, 0.5576], ["Ga", 0.6649, 0.6659, 0.5575], ["Ga", 0.8332, 0.9995, 0.5577], ["Ga", 0.6652, 0.1657, 0.5575], ["Ga", 0.8335, 0.4989, 0.5568], ["Ga", 0.0008, 0.8338, 0.5568], ["Ga", 0.9993, 0.3325, 0.558], ["N", 0.0, 0.5, 0.5435], ["N", 0.1667, 0.8333, 0.5435], ["N", 0.0, 0.0, 0.5435], ["N", 0.1667, 0.3333, 0.5435], ["N", 0.3333, 0.6667, 0.5435], ["N", 0.3333, 0.1667, 0.5435], ["N", 0.5, 0.5, 0.5435], ["N", 0.6667, 0.8333, 0.5435], ["N", 0.5, 0.0, 0.5435], ["N", 0.6667, 0.3333, 0.5435], ["N", 0.8333, 0.6667, 0.5435], ["N", 0.8333, 0.1667, 0.5435], ["Ga", 0.0, 0.5, 0.5007], ["Ga", 0.1667, 0.8333, 0.5007], ["Ga", 0.0, 0.0, 0.5007], ["Ga", 0.1667, 0.3333, 0.5007], ["Ga", 0.3333, 0.6667, 0.5007], ["Ga", 0.3333, 0.1667, 0.5007], ["Ga", 0.5, 0.5, 0.5007], ["Ga", 0.6667, 0.8333, 0.5007], ["Ga", 0.5, 0.0, 0.5007], ["Ga", 0.6667, 0.3333, 0.5007], ["Ga", 0.8333, 0.6667, 0.5007], ["Ga", 0.8333, 0.1667, 0.5007], ["N", 0.1667, 0.6667, 0.4867], ["N", 0.3333, 1.0, 0.4867], ["N", 0.1667, 0.1667, 0.4867], ["N", 0.3333, 0.5, 0.4867], ["N", 0.5, 0.8333, 0.4867], ["N", 0.5, 0.3333, 0.4867], ["N", 0.6667, 0.6667, 0.4867], ["N", 0.8333, 1.0, 0.4867], ["N", 0.6667, 0.1667, 0.4867], ["N", 0.8333, 0.5, 0.4867], ["N", 0.0, 0.8333, 0.4867], ["N", 1.0, 0.3333, 0.4867], ["Ga", 0.1667, 0.6667, 0.4438], ["Ga", 0.3333, 1.0, 0.4438], ["Ga", 0.1667, 0.1667, 0.4438], ["Ga", 0.3333, 0.5, 0.4438], ["Ga", 0.5, 0.8333, 0.4438], ["Ga", 0.5, 0.3333, 0.4438], ["Ga", 0.6667, 0.6667, 0.4438], ["Ga", 0.8333, 1.0, 0.4438], ["Ga", 0.6667, 0.1667, 0.4438], ["Ga", 0.8333, 0.5, 0.4438], ["Ga", 0.0, 0.8333, 0.4438], ["Ga", 1.0, 0.3333, 0.4438], ["N", 0.0, 0.5, 0.4298], ["N", 0.1667, 0.8333, 0.4298], ["N", 0.0, 0.0, 0.4298], ["N", 0.1667, 0.3333, 0.4298], ["N", 0.3333, 0.6667, 0.4298], ["N", 0.3333, 0.1667, 0.4298], ["N", 0.5, 0.5, 0.4298], ["N", 0.6667, 0.8333, 0.4298], ["N", 0.5, 0.0, 0.4298], ["N", 0.6667, 0.3333, 0.4298], ["N", 0.8333, 0.6667, 0.4298], ["N", 0.8333, 0.1667, 0.4298], ["Ga", 0.0, 0.5, 0.3869], ["Ga", 0.1667, 0.8333, 0.3869], ["Ga", 0.0, 0.0, 0.3869], ["Ga", 0.1667, 0.3333, 0.3869], ["Ga", 0.3333, 0.6667, 0.3869], ["Ga", 0.3333, 0.1667, 0.3869], ["Ga", 0.5, 0.5, 0.3869], ["Ga", 0.6667, 0.8333, 0.3869], ["Ga", 0.5, 0.0, 0.3869], ["Ga", 0.6667, 0.3333, 0.3869], ["Ga", 0.8333, 0.6667, 0.3869], ["Ga", 0.8333, 0.1667, 0.3869], ["N", 0.1667, 0.6667, 0.3729], ["N", 0.3333, 1.0, 0.3729], ["N", 0.1667, 0.1667, 0.3729], ["N", 0.3333, 0.5, 0.3729], ["N", 0.5, 0.8333, 0.3729], ["N", 0.5, 0.3333, 0.3729], ["N", 0.6667, 0.6667, 0.3729], ["N", 0.8333, 1.0, 0.3729], ["N", 0.6667, 0.1667, 0.3729], ["N", 0.8333, 0.5, 0.3729], ["N", 0.0, 0.8333, 0.3729], ["N", 1.0, 0.3333, 0.3729], ["H", 0.3333, 1.0, 0.3506], ["H", 0.1667, 0.1667, 0.3506], ["H", 0.3333, 0.5, 0.3506], ["H", 0.5, 0.8333, 0.3506], ["H", 0.6667, 0.6667, 0.3506], ["H", 0.6667, 0.1667, 0.3506], ["H", 0.8333, 0.5, 0.3506], ["H", 0.0, 0.8333, 0.3506], ["H", 1.0, 0.3333, 0.3506], ["Ga", 0.0011, 0.5042, 0.0002], ["Ga", 0.1684, 0.835, 0.9992], ["Ga", 0.0046, 0.0052, 0.9964], ["Ga", 0.1681, 0.3333, 0.0001], ["Ga", 0.3317, 0.6669, 0.001], ["Ga", 0.3344, 0.166, 0.0014], ["Ga", 0.4965, 0.4996, 0.0004], ["Ga", 0.666, 0.8318, 0.0008], ["Ga", 0.4992, 0.9974, 0.0027], ["Ga", 0.666, 0.3371, 0.0016], ["Ga", 0.831, 0.6678, 0.0004], ["Ga", 0.8294, 0.1705, 0.9971], ["N", 0.1676, 0.6698, 0.0148], ["N", 0.333, 0.9998, 0.0148], ["N", 0.1669, 0.1665, 0.0142], ["N", 0.3314, 0.5005, 0.0146], ["N", 0.5004, 0.8312, 0.0154], ["N", 0.4977, 0.3346, 0.0144], ["N", 0.6633, 0.6653, 0.0151], ["N", 0.8353, 0.0037, 0.0111], ["N", 0.6647, 0.1675, 0.0144], ["N", 0.8347, 0.5034, 0.0145], ["N", 0.001, 0.8372, 0.0122], ["N", 0.9995, 0.3339, 0.0125], ["Ga", 0.167, 0.6674, 0.057], ["Ga", 0.3329, 0.9996, 0.0572], ["Ga", 0.1662, 0.1662, 0.0567], ["Ga", 0.3332, 0.5001, 0.057], ["Ga", 0.5, 0.8324, 0.0575], ["Ga", 0.4996, 0.3336, 0.0571], ["Ga", 0.6661, 0.6663, 0.0572], ["Ga", 0.8345, 0.0012, 0.0555], ["Ga", 0.6671, 0.1668, 0.0569], ["Ga", 0.834, 0.501, 0.057], ["Ga", 0.0006, 0.8346, 0.0558], ["Ga", 0.9998, 0.3333, 0.056], ["N", 0.0, 0.5, 0.0709], ["N", 0.1667, 0.8333, 0.0709], ["N", 0.0, 0.0, 0.0709], ["N", 0.1667, 0.3333, 0.0709], ["N", 0.3333, 0.6667, 0.0709], ["N", 0.3333, 0.1667, 0.0709], ["N", 0.5, 0.5, 0.0709], ["N", 0.6667, 0.8333, 0.0709], ["N", 0.5, 0.0, 0.0709], ["N", 0.6667, 0.3333, 0.0709], ["N", 0.8333, 0.6667, 0.0709], ["N", 0.8333, 0.1667, 0.0709], ["Ga", 0.0, 0.5, 0.1137], ["Ga", 0.1667, 0.8333, 0.1137], ["Ga", 0.0, 0.0, 0.1137], ["Ga", 0.1667, 0.3333, 0.1137], ["Ga", 0.3333, 0.6667, 0.1137], ["Ga", 0.3333, 0.1667, 0.1137], ["Ga", 0.5, 0.5, 0.1137], ["Ga", 0.6667, 0.8333, 0.1137], ["Ga", 0.5, 0.0, 0.1137], ["Ga", 0.6667, 0.3333, 0.1137], ["Ga", 0.8333, 0.6667, 0.1137], ["Ga", 0.8333, 0.1667, 0.1137], ["N", 0.1667, 0.6667, 0.1278], ["N", 0.3333, 1.0, 0.1278], ["N", 0.1667, 0.1667, 0.1278], ["N", 0.3333, 0.5, 0.1278], ["N", 0.5, 0.8333, 0.1278], ["N", 0.5, 0.3333, 0.1278], ["N", 0.6667, 0.6667, 0.1278], ["N", 0.8333, 1.0, 0.1278], ["N", 0.6667, 0.1667, 0.1278], ["N", 0.8333, 0.5, 0.1278], ["N", 0.0, 0.8333, 0.1278], ["N", 1.0, 0.3333, 0.1278], ["Ga", 0.1667, 0.6667, 0.1706], ["Ga", 0.3333, 1.0, 0.1706], ["Ga", 0.1667, 0.1667, 0.1706], ["Ga", 0.3333, 0.5, 0.1706], ["Ga", 0.5, 0.8333, 0.1706], ["Ga", 0.5, 0.3333, 0.1706], ["Ga", 0.6667, 0.6667, 0.1706], ["Ga", 0.8333, 1.0, 0.1706], ["Ga", 0.6667, 0.1667, 0.1706], ["Ga", 0.8333, 0.5, 0.1706], ["Ga", 0.0, 0.8333, 0.1706], ["Ga", 1.0, 0.3333, 0.1706], ["N", 0.0, 0.5, 0.1846], ["N", 0.1667, 0.8333, 0.1846], ["N", 0.0, 0.0, 0.1846], ["N", 0.1667, 0.3333, 0.1846], ["N", 0.3333, 0.6667, 0.1846], ["N", 0.3333, 0.1667, 0.1846], ["N", 0.5, 0.5, 0.1846], ["N", 0.6667, 0.8333, 0.1846], ["N", 0.5, 0.0, 0.1846], ["N", 0.6667, 0.3333, 0.1846], ["N", 0.8333, 0.6667, 0.1846], ["N", 0.8333, 0.1667, 0.1846], ["Ga", 0.0, 0.5, 0.2275], ["Ga", 0.1667, 0.8333, 0.2275], ["Ga", 0.0, 0.0, 0.2275], ["Ga", 0.1667, 0.3333, 0.2275], ["Ga", 0.3333, 0.6667, 0.2275], ["Ga", 0.3333, 0.1667, 0.2275], ["Ga", 0.5, 0.5, 0.2275], ["Ga", 0.6667, 0.8333, 0.2275], ["Ga", 0.5, 0.0, 0.2275], ["Ga", 0.6667, 0.3333, 0.2275], ["Ga", 0.8333, 0.6667, 0.2275], ["Ga", 0.8333, 0.1667, 0.2275], ["N", 0.1667, 0.6667, 0.2415], ["N", 0.3333, 1.0, 0.2415], ["N", 0.1667, 0.1667, 0.2415], ["N", 0.3333, 0.5, 0.2415], ["N", 0.5, 0.8333, 0.2415], ["N", 0.5, 0.3333, 0.2415], ["N", 0.6667, 0.6667, 0.2415], ["N", 0.8333, 1.0, 0.2415], ["N", 0.6667, 0.1667, 0.2415], ["N", 0.8333, 0.5, 0.2415], ["N", 0.0, 0.8333, 0.2415], ["N", 1.0, 0.3333, 0.2415], ["H", 0.3333, 1.0, 0.2639], ["H", 0.1667, 0.1667, 0.2639], ["H", 0.3333, 0.5, 0.2639], ["H", 0.5, 0.8333, 0.2639], ["H", 0.6667, 0.6667, 0.2639], ["H", 0.6667, 0.1667, 0.2639], ["H", 0.8333, 0.5, 0.2639], ["H", 0.0, 0.8333, 0.2639], ["H", 1.0, 0.3333, 0.2639], ["O", 0.0216, 0.5456, 0.961], ["Ti", 0.3251, 0.7601, 0.8329], ["Ti", 0.2144, 0.9324, 0.7294], ["O", 0.8964, 0.8322, 0.808], ["O", 0.4962, 0.3873, 0.7565], ["O", 0.4893, 0.5067, 0.9592], ["O", 0.2419, 0.0436, 0.9081], ["O", 0.2847, 0.3289, 0.9111], ["O", 0.6443, 0.6031, 0.8108], ["O", 0.6979, 0.5888, 0.9079], ["O", 0.3263, 0.6591, 0.9597], ["O", 0.0255, 0.5694, 0.7443], ["Ti", 0.223, 0.0544, 0.7902], ["O", 0.7694, 0.1316, 0.653], ["Ti", 0.8517, 0.5392, 0.7359], ["O", 0.8035, 0.1967, 0.9582], ["O", 0.1937, 0.621, 0.8077], ["Ti", 0.2548, 0.0075, 0.8634], ["O", 0.1872, 0.5264, 0.9136], ["Ti", 0.825, 0.5527, 0.8912], ["Be", 0.5958, 0.7173, 0.8228], ["O", 0.706, 0.3517, 0.6568], ["O", 0.2714, 0.1222, 0.7445], ["Ti", 0.9196, 0.7842, 0.6823], ["O", 0.5978, 0.9178, 0.9068], ["Ti", 0.1448, 0.6641, 0.9356], ["O", 0.6344, 0.8074, 0.96], ["Be", 0.6846, 0.2013, 0.7504], ["Ti", 0.6029, 0.5603, 0.7711], ["Be", 0.5759, 0.9388, 0.8162], ["O", 0.7828, 0.7976, 0.698], ["Ti", 0.3184, 0.8465, 0.676], ["Ti", 0.6464, 0.6447, 0.9405], ["O", 0.4997, 0.8642, 0.7433], ["O", 0.7509, 0.1294, 0.7352], ["Be", 0.5222, 0.1322, 0.7964], ["Ti", 0.0496, 0.2528, 0.7806], ["O", 0.486, 0.6753, 0.7031], ["O", 0.3344, 0.6547, 0.8668], ["O", 0.545, 0.101, 0.7649], ["O", 0.4247, 0.1878, 0.6507], ["Ti", 0.0709, 0.1381, 0.6771], ["O", 0.181, 0.832, 0.6537], ["O", 0.2724, 0.5935, 0.7464], ["O", 0.8788, 0.135, 0.8015], ["O", 0.5138, 0.8996, 0.8502], ["O", 0.4962, 0.6355, 0.7632], ["O", 0.9465, 0.1006, 0.7065], ["Be", 0.895, 0.2103, 0.7182], ["O", 0.4943, 0.9584, 0.6563], ["O", 0.0727, 0.5594, 0.8604], ["O", 0.6792, 0.1536, 0.8744], ["Be", 0.189, 0.5625, 0.8806], ["O", 0.2283, 0.3821, 0.7916], ["O", 0.8914, 0.3149, 0.6945], ["Ti", 0.8456, 0.9507, 0.7884], ["Be", 0.9572, 0.4119, 0.7576], ["O", 0.2163, 0.823, 0.8559], ["O", 0.3195, 0.6673, 0.6567], ["Ti", 0.2074, 0.1658, 0.9377], ["O", 0.1581, 0.5099, 0.6997], ["O", 0.9065, 0.5815, 0.809], ["O", 0.2028, 0.8994, 0.7692], ["Ti", 0.9925, 0.4917, 0.8229], ["O", 0.7865, 0.3642, 0.7516], ["Be", 0.4701, 0.9373, 0.7679], ["O", 0.2298, 0.1574, 0.6899], ["Be", 0.8196, 0.9457, 0.7163], ["O", 0.1931, 0.8415, 0.9587], ["O", 0.2351, 0.7743, 0.7133], ["O", 0.049, 0.0502, 0.9566], ["O", 0.1223, 0.2997, 0.6557], ["O", 0.4771, 0.9526, 0.9631], ["O", 0.2066, 0.3324, 0.9605], ["Be", 0.6353, 0.789, 0.6867], ["O", 0.9308, 0.7095, 0.8628], ["O", 0.066, 0.0957, 0.7807], ["Ti", 0.4895, 0.8181, 0.9408], ["Be", 0.5635, 0.0775, 0.8511], ["Ti", 0.3104, 0.4745, 0.9319], ["Be", 0.6533, 0.9761, 0.6658], ["Be", 0.6375, 0.9762, 0.7291], ["O", 0.0314, 0.3193, 0.7425], ["O", 0.6744, 0.9396, 0.6995], ["O", 0.4293, 0.0888, 0.8569], ["O", 0.1743, 0.0291, 0.8313], ["O", 0.2973, 0.3995, 0.715], ["O", 0.8639, 0.5821, 0.6972], ["Ti", 0.5238, 0.7661, 0.8782], ["Be", 0.1696, 0.6256, 0.7265], ["O", 0.4979, 0.2882, 0.6996], ["O", 0.7431, 0.4475, 0.8605], ["O", 0.8197, 0.3852, 0.9058], ["O", 0.771, 0.6274, 0.7534], ["O", 0.4823, 0.6563, 0.9156], ["Ti", 0.3505, 0.5396, 0.6808], ["Be", 0.1856, 0.4364, 0.7275], ["O", 0.8034, 0.9213, 0.7511], ["O", 0.6311, 0.1131, 0.8179], ["O", 0.794, 0.6804, 0.9619], ["O", 0.4237, 0.881, 0.8001], ["Be", 0.0732, 0.7035, 0.8706], ["Be", 0.7737, 0.316, 0.8691], ["Ti", 0.3767, 0.2907, 0.7265], ["O", 0.3982, 0.1561, 0.7995], ["O", 0.3498, 0.0096, 0.6976], ["Be", 0.7975, 0.1939, 0.8196], ["O", 0.6683, 0.3576, 0.9619], ["O", 0.9863, 0.3898, 0.7901], ["O", 0.8491, 0.6544, 0.6502], ["Be", 0.8502, 0.5209, 0.6646], ["O", 0.0399, 0.6711, 0.9059], ["O", 0.6495, 0.836, 0.6533], ["Be", 0.3554, 0.137, 0.6818], ["Ti", 0.3141, 0.57, 0.7872], ["Ti", 0.8314, 0.6727, 0.8274], ["O", 0.6719, 0.8751, 0.8073], ["Ti", 0.347, 0.9881, 0.9342], ["Be", 0.5532, 0.2968, 0.6687], ["O", 0.6358, 0.7353, 0.8574], ["O", 0.3334, 0.1455, 0.9603], ["O", 0.9751, 0.4929, 0.6542], ["O", 0.334, 0.8361, 0.9167], ["O", 0.5429, 0.1231, 0.9222], ["Be", 0.6051, 0.0593, 0.8998], ["Be", 0.4473, 0.7039, 0.7372], ["Be", 0.023, 0.4385, 0.6812], ["Ti", 0.7186, 0.2707, 0.937], ["O", 0.9924, 0.9668, 0.6558], ["Be", 0.7914, 0.2652, 0.6686], ["O", 0.8692, 0.3208, 0.8404], ["O", 0.4456, 0.4942, 0.6553], ["O", 0.0456, 0.8661, 0.7121], ["O", 0.4313, 0.6554, 0.8173]]}, "structure_after_r2scan": {"lattice_angstrom": [[9.567, 5.524, 0.0], [-9.567, 5.524, 0.0], [0.0, 0.0, 45.665]], "sites_fractional": [["Ga", 0.0013, 0.4995, 0.6142], ["Ga", 0.1668, 0.8314, 0.6136], ["Ga", 0.9993, 0.9933, 0.6145], ["Ga", 0.1613, 0.3276, 0.6154], ["Ga", 0.3327, 0.6668, 0.6156], ["Ga", 0.3458, 0.1691, 0.6146], ["Ga", 0.493, 0.4998, 0.6157], ["Ga", 0.6639, 0.8293, 0.6144], ["Ga", 0.4986, 0.9954, 0.6158], ["Ga", 0.6708, 0.334, 0.6134], ["Ga", 0.8329, 0.6645, 0.6111], ["Ga", 0.8267, 0.1599, 0.6141], ["N", 0.1666, 0.6648, 0.6003], ["N", 0.3347, 0.9982, 0.6004], ["N", 0.1711, 0.1635, 0.6023], ["N", 0.326, 0.4966, 0.601], ["N", 0.498, 0.8304, 0.6], ["N", 0.506, 0.3409, 0.6005], ["N", 0.6627, 0.6627, 0.6007], ["N", 0.8346, 0.9973, 0.6006], ["N", 0.6612, 0.1637, 0.6002], ["N", 0.8349, 0.4976, 0.5991], ["N", 0.0015, 0.832, 0.5994], ["N", 0.9954, 0.3285, 0.6009], ["Ga", 0.1671, 0.6663, 0.5577], ["Ga", 0.3342, 0.9999, 0.5578], ["Ga", 0.1676, 0.1664, 0.5585], ["Ga", 0.3321, 0.4999, 0.5581], ["Ga", 0.4992, 0.833, 0.5578], ["Ga", 0.5012, 0.3352, 0.5577], ["Ga", 0.6651, 0.666, 0.5577], ["Ga", 0.8335, 0.9996, 0.5578], ["Ga", 0.6652, 0.1658, 0.5576], ["Ga", 0.8336, 0.4991, 0.5569], ["Ga", 0.001, 0.8339, 0.557], ["Ga", 0.9994, 0.3327, 0.558], ["N", 0.0, 0.5, 0.5435], ["N", 0.1667, 0.8333, 0.5435], ["N", 0.0, 0.0, 0.5435], ["N", 0.1667, 0.3333, 0.5435], ["N", 0.3333, 0.6667, 0.5435], ["N", 0.3333, 0.1667, 0.5435], ["N", 0.5, 0.5, 0.5435], ["N", 0.6667, 0.8333, 0.5435], ["N", 0.5, 0.0, 0.5435], ["N", 0.6667, 0.3333, 0.5435], ["N", 0.8333, 0.6667, 0.5435], ["N", 0.8333, 0.1667, 0.5435], ["Ga", 0.0, 0.5, 0.5007], ["Ga", 0.1667, 0.8333, 0.5007], ["Ga", 0.0, 0.0, 0.5007], ["Ga", 0.1667, 0.3333, 0.5007], ["Ga", 0.3333, 0.6667, 0.5007], ["Ga", 0.3333, 0.1667, 0.5007], ["Ga", 0.5, 0.5, 0.5007], ["Ga", 0.6667, 0.8333, 0.5007], ["Ga", 0.5, 0.0, 0.5007], ["Ga", 0.6667, 0.3333, 0.5007], ["Ga", 0.8333, 0.6667, 0.5007], ["Ga", 0.8333, 0.1667, 0.5007], ["N", 0.1667, 0.6667, 0.4867], ["N", 0.3333, 1.0, 0.4867], ["N", 0.1667, 0.1667, 0.4867], ["N", 0.3333, 0.5, 0.4867], ["N", 0.5, 0.8333, 0.4867], ["N", 0.5, 0.3333, 0.4867], ["N", 0.6667, 0.6667, 0.4867], ["N", 0.8333, 1.0, 0.4867], ["N", 0.6667, 0.1667, 0.4867], ["N", 0.8333, 0.5, 0.4867], ["N", 0.0, 0.8333, 0.4867], ["N", 1.0, 0.3333, 0.4867], ["Ga", 0.1667, 0.6667, 0.4438], ["Ga", 0.3333, 1.0, 0.4438], ["Ga", 0.1667, 0.1667, 0.4438], ["Ga", 0.3333, 0.5, 0.4438], ["Ga", 0.5, 0.8333, 0.4438], ["Ga", 0.5, 0.3333, 0.4438], ["Ga", 0.6667, 0.6667, 0.4438], ["Ga", 0.8333, 1.0, 0.4438], ["Ga", 0.6667, 0.1667, 0.4438], ["Ga", 0.8333, 0.5, 0.4438], ["Ga", 0.0, 0.8333, 0.4438], ["Ga", 1.0, 0.3333, 0.4438], ["N", 0.0, 0.5, 0.4298], ["N", 0.1667, 0.8333, 0.4298], ["N", 0.0, 0.0, 0.4298], ["N", 0.1667, 0.3333, 0.4298], ["N", 0.3333, 0.6667, 0.4298], ["N", 0.3333, 0.1667, 0.4298], ["N", 0.5, 0.5, 0.4298], ["N", 0.6667, 0.8333, 0.4298], ["N", 0.5, 0.0, 0.4298], ["N", 0.6667, 0.3333, 0.4298], ["N", 0.8333, 0.6667, 0.4298], ["N", 0.8333, 0.1667, 0.4298], ["Ga", 0.0, 0.5, 0.3869], ["Ga", 0.1667, 0.8333, 0.3869], ["Ga", 0.0, 0.0, 0.3869], ["Ga", 0.1667, 0.3333, 0.3869], ["Ga", 0.3333, 0.6667, 0.3869], ["Ga", 0.3333, 0.1667, 0.3869], ["Ga", 0.5, 0.5, 0.3869], ["Ga", 0.6667, 0.8333, 0.3869], ["Ga", 0.5, 0.0, 0.3869], ["Ga", 0.6667, 0.3333, 0.3869], ["Ga", 0.8333, 0.6667, 0.3869], ["Ga", 0.8333, 0.1667, 0.3869], ["N", 0.1667, 0.6667, 0.3729], ["N", 0.3333, 1.0, 0.3729], ["N", 0.1667, 0.1667, 0.3729], ["N", 0.3333, 0.5, 0.3729], ["N", 0.5, 0.8333, 0.3729], ["N", 0.5, 0.3333, 0.3729], ["N", 0.6667, 0.6667, 0.3729], ["N", 0.8333, 1.0, 0.3729], ["N", 0.6667, 0.1667, 0.3729], ["N", 0.8333, 0.5, 0.3729], ["N", 0.0, 0.8333, 0.3729], ["N", 1.0, 0.3333, 0.3729], ["H", 0.3333, 1.0, 0.3506], ["H", 0.1667, 0.1667, 0.3506], ["H", 0.3333, 0.5, 0.3506], ["H", 0.5, 0.8333, 0.3506], ["H", 0.6667, 0.6667, 0.3506], ["H", 0.6667, 0.1667, 0.3506], ["H", 0.8333, 0.5, 0.3506], ["H", 0.0, 0.8333, 0.3506], ["H", 1.0, 0.3333, 0.3506], ["Ga", 0.0026, 0.5054, 1.0], ["Ga", 0.1697, 0.8357, 0.9992], ["Ga", 0.0061, 0.0067, 0.9965], ["Ga", 0.1698, 0.3343, 0.0001], ["Ga", 0.3329, 0.6674, 0.0009], ["Ga", 0.3355, 0.1667, 0.0013], ["Ga", 0.4979, 0.5007, 0.0003], ["Ga", 0.6671, 0.8325, 0.0007], ["Ga", 0.5004, 0.998, 0.0026], ["Ga", 0.6675, 0.3378, 0.0013], ["Ga", 0.8323, 0.669, 0.0003], ["Ga", 0.8309, 0.1715, 0.9971], ["N", 0.169, 0.6708, 0.0147], ["N", 0.3342, 0.0006, 0.0148], ["N", 0.1686, 0.1677, 0.0142], ["N", 0.3331, 0.5015, 0.0145], ["N", 0.5014, 0.8317, 0.0153], ["N", 0.4993, 0.3356, 0.0142], ["N", 0.6646, 0.6662, 0.015], ["N", 0.8365, 0.0045, 0.0111], ["N", 0.6661, 0.1686, 0.0143], ["N", 0.836, 0.5043, 0.0143], ["N", 0.0024, 0.8383, 0.0122], ["N", 0.001, 0.3349, 0.0124], ["Ga", 0.1671, 0.6675, 0.0569], ["Ga", 0.333, 0.9997, 0.0572], ["Ga", 0.1664, 0.1664, 0.0566], ["Ga", 0.3334, 0.5002, 0.057], ["Ga", 0.5001, 0.8324, 0.0574], ["Ga", 0.4997, 0.3338, 0.057], ["Ga", 0.6661, 0.6664, 0.0571], ["Ga", 0.8345, 0.0012, 0.0555], ["Ga", 0.6671, 0.167, 0.0569], ["Ga", 0.8341, 0.5011, 0.0569], ["Ga", 0.0007, 0.8347, 0.0558], ["Ga", 0.0, 0.3334, 0.0559], ["N", 0.0, 0.5, 0.0709], ["N", 0.1667, 0.8333, 0.0709], ["N", 0.0, 0.0, 0.0709], ["N", 0.1667, 0.3333, 0.0709], ["N", 0.3333, 0.6667, 0.0709], ["N", 0.3333, 0.1667, 0.0709], ["N", 0.5, 0.5, 0.0709], ["N", 0.6667, 0.8333, 0.0709], ["N", 0.5, 0.0, 0.0709], ["N", 0.6667, 0.3333, 0.0709], ["N", 0.8333, 0.6667, 0.0709], ["N", 0.8333, 0.1667, 0.0709], ["Ga", 0.0, 0.5, 0.1137], ["Ga", 0.1667, 0.8333, 0.1137], ["Ga", 0.0, 0.0, 0.1137], ["Ga", 0.1667, 0.3333, 0.1137], ["Ga", 0.3333, 0.6667, 0.1137], ["Ga", 0.3333, 0.1667, 0.1137], ["Ga", 0.5, 0.5, 0.1137], ["Ga", 0.6667, 0.8333, 0.1137], ["Ga", 0.5, 0.0, 0.1137], ["Ga", 0.6667, 0.3333, 0.1137], ["Ga", 0.8333, 0.6667, 0.1137], ["Ga", 0.8333, 0.1667, 0.1137], ["N", 0.1667, 0.6667, 0.1278], ["N", 0.3333, 1.0, 0.1278], ["N", 0.1667, 0.1667, 0.1278], ["N", 0.3333, 0.5, 0.1278], ["N", 0.5, 0.8333, 0.1278], ["N", 0.5, 0.3333, 0.1278], ["N", 0.6667, 0.6667, 0.1278], ["N", 0.8333, 1.0, 0.1278], ["N", 0.6667, 0.1667, 0.1278], ["N", 0.8333, 0.5, 0.1278], ["N", 0.0, 0.8333, 0.1278], ["N", 1.0, 0.3333, 0.1278], ["Ga", 0.1667, 0.6667, 0.1706], ["Ga", 0.3333, 1.0, 0.1706], ["Ga", 0.1667, 0.1667, 0.1706], ["Ga", 0.3333, 0.5, 0.1706], ["Ga", 0.5, 0.8333, 0.1706], ["Ga", 0.5, 0.3333, 0.1706], ["Ga", 0.6667, 0.6667, 0.1706], ["Ga", 0.8333, 1.0, 0.1706], ["Ga", 0.6667, 0.1667, 0.1706], ["Ga", 0.8333, 0.5, 0.1706], ["Ga", 0.0, 0.8333, 0.1706], ["Ga", 1.0, 0.3333, 0.1706], ["N", 0.0, 0.5, 0.1846], ["N", 0.1667, 0.8333, 0.1846], ["N", 0.0, 0.0, 0.1846], ["N", 0.1667, 0.3333, 0.1846], ["N", 0.3333, 0.6667, 0.1846], ["N", 0.3333, 0.1667, 0.1846], ["N", 0.5, 0.5, 0.1846], ["N", 0.6667, 0.8333, 0.1846], ["N", 0.5, 0.0, 0.1846], ["N", 0.6667, 0.3333, 0.1846], ["N", 0.8333, 0.6667, 0.1846], ["N", 0.8333, 0.1667, 0.1846], ["Ga", 0.0, 0.5, 0.2275], ["Ga", 0.1667, 0.8333, 0.2275], ["Ga", 0.0, 0.0, 0.2275], ["Ga", 0.1667, 0.3333, 0.2275], ["Ga", 0.3333, 0.6667, 0.2275], ["Ga", 0.3333, 0.1667, 0.2275], ["Ga", 0.5, 0.5, 0.2275], ["Ga", 0.6667, 0.8333, 0.2275], ["Ga", 0.5, 0.0, 0.2275], ["Ga", 0.6667, 0.3333, 0.2275], ["Ga", 0.8333, 0.6667, 0.2275], ["Ga", 0.8333, 0.1667, 0.2275], ["N", 0.1667, 0.6667, 0.2415], ["N", 0.3333, 1.0, 0.2415], ["N", 0.1667, 0.1667, 0.2415], ["N", 0.3333, 0.5, 0.2415], ["N", 0.5, 0.8333, 0.2415], ["N", 0.5, 0.3333, 0.2415], ["N", 0.6667, 0.6667, 0.2415], ["N", 0.8333, 1.0, 0.2415], ["N", 0.6667, 0.1667, 0.2415], ["N", 0.8333, 0.5, 0.2415], ["N", 0.0, 0.8333, 0.2415], ["N", 1.0, 0.3333, 0.2415], ["H", 0.3333, 1.0, 0.2639], ["H", 0.1667, 0.1667, 0.2639], ["H", 0.3333, 0.5, 0.2639], ["H", 0.5, 0.8333, 0.2639], ["H", 0.6667, 0.6667, 0.2639], ["H", 0.6667, 0.1667, 0.2639], ["H", 0.8333, 0.5, 0.2639], ["H", 0.0, 0.8333, 0.2639], ["H", 1.0, 0.3333, 0.2639], ["O", 0.0248, 0.5457, 0.9608], ["Ti", 0.3324, 0.7676, 0.8332], ["Ti", 0.2204, 0.9362, 0.7298], ["O", 0.91, 0.8412, 0.8076], ["O", 0.5039, 0.393, 0.7567], ["O", 0.4925, 0.5084, 0.9591], ["O", 0.247, 0.0465, 0.9083], ["O", 0.2883, 0.3308, 0.9112], ["O", 0.6537, 0.6109, 0.8109], ["O", 0.6997, 0.5887, 0.9076], ["O", 0.3289, 0.6606, 0.9598], ["O", 0.0327, 0.574, 0.7444], ["Ti", 0.2313, 0.0619, 0.7905], ["O", 0.7729, 0.1348, 0.6531], ["Ti", 0.8584, 0.5436, 0.7362], ["O", 0.8062, 0.1959, 0.9581], ["O", 0.2009, 0.6269, 0.8083], ["Ti", 0.2614, 0.0129, 0.8637], ["O", 0.1923, 0.5308, 0.9133], ["Ti", 0.8282, 0.553, 0.8913], ["Be", 0.6045, 0.7243, 0.8228], ["O", 0.7113, 0.355, 0.657], ["O", 0.2789, 0.1277, 0.7446], ["Ti", 0.9243, 0.7865, 0.6827], ["O", 0.6002, 0.9188, 0.9069], ["Ti", 0.1489, 0.6666, 0.9359], ["O", 0.6362, 0.8077, 0.9601], ["Be", 0.6924, 0.207, 0.7506], ["Ti", 0.6107, 0.5668, 0.7713], ["Be", 0.5842, 0.9437, 0.8163], ["O", 0.7883, 0.8017, 0.6983], ["Ti", 0.3235, 0.8515, 0.6763], ["Ti", 0.6493, 0.6457, 0.9404], ["O", 0.5071, 0.8701, 0.7431], ["O", 0.758, 0.1347, 0.7353], ["Be", 0.53, 0.1371, 0.7967], ["Ti", 0.0583, 0.261, 0.781], ["O", 0.494, 0.6819, 0.703], ["O", 0.3388, 0.6602, 0.8667], ["O", 0.553, 0.1065, 0.7652], ["O", 0.4294, 0.1907, 0.651], ["Ti", 0.0764, 0.1403, 0.6772], ["O", 0.1852, 0.8356, 0.654], ["O", 0.2802, 0.599, 0.7464], ["O", 0.8867, 0.1409, 0.8017], ["O", 0.5206, 0.904, 0.8503], ["O", 0.5058, 0.6439, 0.7631], ["O", 0.9534, 0.1055, 0.7066], ["Be", 0.9022, 0.2155, 0.7184], ["O", 0.4981, 0.9608, 0.6564], ["O", 0.0765, 0.5634, 0.8609], ["O", 0.6861, 0.1555, 0.8749], ["Be", 0.1939, 0.5679, 0.8807], ["O", 0.238, 0.3918, 0.7914], ["O", 0.8974, 0.3192, 0.6946], ["Ti", 0.8553, 0.9581, 0.7886], ["Be", 0.9651, 0.4177, 0.7577], ["O", 0.2211, 0.8275, 0.8559], ["O", 0.3241, 0.6703, 0.6566], ["Ti", 0.2107, 0.1687, 0.9378], ["O", 0.1643, 0.5143, 0.6997], ["O", 0.9104, 0.5833, 0.8088], ["O", 0.2085, 0.9056, 0.7698], ["Ti", 0.9978, 0.4956, 0.8234], ["O", 0.794, 0.3694, 0.752], ["Be", 0.4801, 0.9435, 0.768], ["O", 0.2364, 0.1626, 0.69], ["Be", 0.8274, 0.9518, 0.7164], ["O", 0.196, 0.8419, 0.9589], ["O", 0.2406, 0.7791, 0.7136], ["O", 0.053, 0.0526, 0.9568], ["O", 0.1231, 0.2985, 0.6554], ["O", 0.4808, 0.9545, 0.9632], ["O", 0.2104, 0.335, 0.9606], ["Be", 0.642, 0.7944, 0.6868], ["O", 0.9342, 0.7105, 0.8626], ["O", 0.0751, 0.1045, 0.7813], ["Ti", 0.4917, 0.8191, 0.9408], ["Be", 0.5715, 0.0827, 0.8512], ["Ti", 0.3137, 0.4771, 0.9318], ["Be", 0.6586, 0.98, 0.6658], ["Be", 0.644, 0.9828, 0.7288], ["O", 0.0392, 0.3257, 0.7427], ["O", 0.6822, 0.9455, 0.6995], ["O", 0.4364, 0.0925, 0.8572], ["O", 0.1827, 0.0367, 0.8317], ["O", 0.3049, 0.4057, 0.7152], ["O", 0.869, 0.5852, 0.6975], ["Ti", 0.5289, 0.7684, 0.8782], ["Be", 0.1764, 0.6304, 0.7266], ["O", 0.5037, 0.2904, 0.6998], ["O", 0.7448, 0.4431, 0.8614], ["O", 0.8277, 0.3882, 0.9063], ["O", 0.7791, 0.6335, 0.7537], ["O", 0.4845, 0.6574, 0.9155], ["Ti", 0.3572, 0.5461, 0.6809], ["Be", 0.1922, 0.4414, 0.7275], ["O", 0.8151, 0.929, 0.7511], ["O", 0.6389, 0.1179, 0.8182], ["O", 0.7961, 0.6796, 0.9617], ["O", 0.4327, 0.8857, 0.8], ["Be", 0.0767, 0.7071, 0.8709], ["Be", 0.7814, 0.3183, 0.8699], ["Ti", 0.3836, 0.2962, 0.7268], ["O", 0.4067, 0.1624, 0.7997], ["O", 0.3551, 0.0138, 0.6979], ["Be", 0.805, 0.1979, 0.8199], ["O", 0.6716, 0.3574, 0.9616], ["O", 0.9932, 0.3956, 0.7904], ["O", 0.8533, 0.6572, 0.6504], ["Be", 0.8559, 0.5253, 0.6649], ["O", 0.0448, 0.6757, 0.906], ["O", 0.6549, 0.8401, 0.6534], ["Be", 0.3623, 0.1428, 0.6823], ["Ti", 0.3222, 0.5793, 0.7874], ["Ti", 0.841, 0.6813, 0.8267], ["O", 0.6812, 0.8818, 0.8077], ["Ti", 0.3505, 0.9904, 0.9343], ["Be", 0.559, 0.2995, 0.6689], ["O", 0.6434, 0.7407, 0.8575], ["O", 0.3371, 0.1471, 0.9603], ["O", 0.9804, 0.4972, 0.6543], ["O", 0.3375, 0.8372, 0.917], ["O", 0.5459, 0.1234, 0.922], ["Be", 0.608, 0.06, 0.8999], ["Be", 0.4551, 0.7098, 0.7372], ["Be", 0.0287, 0.4428, 0.6813], ["Ti", 0.7229, 0.271, 0.9369], ["O", 0.9977, 0.9699, 0.6559], ["Be", 0.7961, 0.2682, 0.6689], ["O", 0.8773, 0.3234, 0.8409], ["O", 0.4496, 0.4973, 0.6554], ["O", 0.0519, 0.8711, 0.7121], ["O", 0.4405, 0.6616, 0.8174]]}, "definitions": "The barrier for holes is the channel's valence edge less the insulator's, and that for electrons is the insulator's conduction edge less the channel's. By our own rule, the glass's valence edge passes over one filled level for every 20 anions, which in oxides usually puts it 0.2 to 0.7 eV under the highest, and with nitrogen can put it further. Its conduction edge passes over up to as many empty levels that are spread over fewer than ten atoms.", "run_times": ["r²SCAN and HSE06 on the channel's crystal (4 atoms): 11 s on 16 vCPUs (Intel Xeon).", "melt, quench and vibrations of the glass with PET-MAD, 6 runs (120 atoms): 2,001 to 2,997 s each on 4 vCPUs (AMD EPYC, Intel Xeon).", "r²SCAN relaxation of the glass in the DFT code, 6 runs (120 atoms): 255 to 1,014 s each on 16 vCPUs (AMD EPYC, Intel Xeon).", "levels of the glass in the DFT code, once with HSE06 and twice with dielectric-dependent PBE0, 6 runs (120 atoms): 254 to 688 s each on 16 vCPUs (AMD EPYC, Intel Xeon).", "melt and quench of the insulator on the channel with PET-MAD, 10 runs (302 atoms): 736 to 1,907 s each on 16 vCPUs (AMD EPYC, Intel Xeon).", "r²SCAN relaxation of the stack in the DFT code, 10 runs (392 atoms): 367 to 690 s each on 16 vCPUs (AMD EPYC, Intel Xeon)."]}